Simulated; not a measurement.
{"formula": "In2Si2O7", "space_group": "C2/m", "property": "Seebeck coefficient against doping and temperature", "of": {"carriers": "electrons"}, "method": {"name": "Boltzmann equation at a constant relaxation time, on HSE06's bands with spin–orbit coupling, as our own script fitted them to its levels and r²SCAN's", "program": "The DFT code and BoltzTraP2 26.3.1", "known_error": "In our only tests with gaps over 1 eV in r²SCAN, on three oxides and TiCoSb, whose gaps reach 2.2 eV, it fell short of all 14 measured coefficients, typically by a third."}, "notes": ["BoltzTraP2 interpolated the bands from 341 k-points that symmetry leaves distinct, and misses further points near the edges by about 2 meV.", "Each mass is that of one parabolic band with as many electrons and the same conductivity or Seebeck coefficient.", "The values without an axis are for grains of all orientations side by side. In so low a symmetry the axes are the conductivity's principal ones, which are found anew at each doping and temperature.", "While one sign of carrier conducts, the coefficient depends on how the relaxation time changes with energy, and not on its length. The second set of values has scattering in proportion to the density of states, which in doped crystals missed measurements by more, nearly always falling short, and sometimes had the wrong sign.", "The highest power factor is sought among the dopings of 10¹⁷ to 10²¹ per cm³ that give the coefficient the carriers' own sign, and leave the Fermi level within 0.5 eV of the gap.", "Doping only moves the Fermi level in the static crystal's bands, which is crude at 10²¹ per cm³. Phonon drag and polarons are left out, and whether the crystal can be so doped or so heated isn't calculated.", "The remaining notes are on the crystal's structure and ground state.", "The gap in r²SCAN is typically 20 to 30% too narrow, by our tests."], "caution": "Some of these results are doubtful; see the notes after them.", "structure": {"cell": {"a": 6.65, "b": 8.634, "c": 4.711, "beta": 102.82}, "sites": [["In", "4g", 0, 0.3078, 0], ["Si", "4i", 0.2201, 0, 0.4101], ["O", "2c", 0, 0, 0.5], ["O", "4i", 0.3897, 0, 0.7171], ["O", "8j", 0.2349, 0.1558, 0.2186]], "relaxed_in": "r²SCAN", "starting_structure": "a measured one from the Crystallography Open Database"}, "values": {"net_doping_per_cm3": [1e+18, 1e+19, 1e+20, 1e+21], "seebeck_coefficient_microvolt_per_K": {"300 K": [-371, -184, -54, null], "600 K": [-461, -266, -102, null], "900 K": [-514, -318, -140, null]}, "seebeck_coefficient_with_scattering_by_density_of_states_microvolt_per_K": {"300 K": [-322, -143, -33, null], "600 K": [-412, -220, -67, null], "900 K": [-464, -269, -98, null]}, "seebeck_coefficient_by_axis_microvolt_per_K": {"best conducting": {"300 K": [-371, -184, -54, null], "600 K": [-461, -267, -102, null], "900 K": [-515, -318, -141, null]}, "second": {"300 K": [-371, -184, -54, null], "600 K": [-461, -266, -102, null], "900 K": [-514, -318, -140, null]}, "third": {"300 K": [-370, -183, -53, null], "600 K": [-460, -266, -101, null], "900 K": [-513, -317, -139, null]}}, "conductivity_over_relaxation_time_1e18_per_ohm_m_s": {"300 K": [0.072, 0.72, 6.8, null], "600 K": [0.07, 0.7, 6.7, null], "900 K": [0.068, 0.68, 6.6, null]}, "conductivity_over_relaxation_time_by_axis_1e18_per_ohm_m_s": {"best conducting": {"300 K": [0.076, 0.76, 7.2, null], "600 K": [0.074, 0.74, 7.1, null], "900 K": [0.072, 0.72, 7.0, null]}, "second": {"300 K": [0.075, 0.75, 7.1, null], "600 K": [0.073, 0.73, 7.0, null], "900 K": [0.071, 0.71, 6.9, null]}, "third": {"300 K": [0.065, 0.64, 6.1, null], "600 K": [0.063, 0.63, 6.0, null], "900 K": [0.061, 0.61, 5.8, null]}}, "fermi_level_above_the_conduction_band_bottom_eV": {"300 K": [-0.04, 0.03, 0.19, null], "600 K": [-0.15, -0.02, 0.18, null], "900 K": [-0.27, -0.08, 0.16, null]}, "conductivity_mass_in_electron_masses": {"300 K": [0.39, 0.39, 0.41, null], "600 K": [0.4, 0.4, 0.42, null], "900 K": [0.41, 0.41, 0.43, null]}, "seebeck_mass_in_electron_masses": {"300 K": [0.38, 0.39, 0.39, null], "600 K": [0.39, 0.39, 0.39, null], "900 K": [0.39, 0.39, 0.4, null]}, "highest_power_factor_over_relaxation_time_1e10_W_per_m_K2_s": {"300 K": 2.6, "600 K": 7.1, "900 K": 13}, "doping_at_that_power_factor_per_cm3": {"300 K": 2e+19, "600 K": 6e+19, "900 K": 1e+20}, "seebeck_coefficient_at_that_power_factor_microvolt_per_K": {"300 K": -130, "600 K": -134, "900 K": -135}, "gap_of_these_bands_eV": 4.71}, "ground_state": {"method": "r²SCAN", "program": "dft", "energy_above_hull_meV_per_atom": 0, "magnetic_order": "none"}, "notes_on_the_results": {"notes": ["The bands are r²SCAN's, corrected by a fit to HSE06's own levels at 100 k-points. Near the edges the fit misses a point that is left out of it by about 19 meV, on average.", "The bands have a gap of 4.71 eV, against a gap of 3.63 eV in r²SCAN with spin–orbit coupling.", "Within 0.3 eV of their bottom, the conduction bands have minima at Γ (one valley). Near the valence band's top the fit misses one of HSE06's own levels by 55 meV.", "A null Seebeck coefficient at one doping is where the Fermi level would lie over 0.5 eV beyond the gap, which wasn't calculated."]}, "run_times": {"this_property": ["r²SCAN+SOC single point with band energies, 8 runs (11 atoms, 80 k-points): from 12 s (bands at 22 k-points) to 79 s (bands at 112 k-points) on 16 vCPUs, summing to 4.1 min.", "Gaussian-process model of a hybrid's correction to the bands, 5 runs: 3 to 5 s each on 4 vCPUs (AMD EPYC), summing to 17 s.", "HSE06+SOC single point with band energies, 4 runs (11 atoms, 36 k-points, light settings): from 4.2 min to 5.7 min (both of those: bands at 20 k-points) on 16 vCPUs, summing to 20 min.", "BoltzTraP2, band interpolation and Boltzmann transport (11 atoms, 8 bands, 341 irreducible k-points): 33 s on 4 vCPUs (AMD EPYC).", "BoltzTraP2, band interpolation and search for valleys (11 atoms, 8 bands, 341 irreducible k-points): 24 s on 4 vCPUs (AMD EPYC).", "Together these used 6.5 vCPU-hours."]}}